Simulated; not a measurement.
{"formula": "Pb2Cu(AsO4)2", "space_group": "C2/m", "property": "relaxed structure and formation energy", "method": {"name": "r²SCAN", "program": "dft", "known_error": "On oxides and halides in our tests, it missed measured formation enthalpies by 0.07 eV per atom and volumes by 1% on average. Its competing phases and elements may have used any of our builds. Put on one zero, their energies agreed within 0.13 meV per atom in nine of ten, but about one magnetic run in fifty ended in another state."}, "notes": ["A learned potential took the relaxation's first steps, and DFT finished it. No distortion of lower symmetry was looked for, except any that an order of spins or orbitals brings, so the crystal may be unstable against one.", "The values with spin–orbit coupling rest on a further run, with no atom moved and the spins started along c. All the others leave it out. In our tests on four compounds of Pb, formation energies lay 0.12 eV per atom below measured enthalpies on average without the coupling, and 0.03 below with it.", "The hull is built from a list of measured and predicted phases of these elements, in the same method. Most of those were relaxed by a learned potential and then loosely by DFT, which in a few left the potential's cell as it was.", "In our tests the cohesive energies of 22 transition metals missed by 0.4 eV per atom on average, and a compound carries its elements' errors in proportion.", "Without spin–orbit coupling, which lowers free atoms of Tl, Pb, Bi and Po, the cohesive energy is too high.", "A label such as O1 counts that element's sites, in the structure's order.", "The formation energy is relative to fcc Pb, fcc Cu, black As (not its usual form) and O₂ molecules.", "Our list of phases has no other structure of this formula, so none was compared.", "r²SCAN binds monovalent Cu in oxides too weakly against divalent Cu and the metal, by about 0.1 eV for each Cu atom in our test against measurement. So it makes Cu₂O unstable against CuO and Cu, though the real one is stable.", "Its gap is called direct or indirect in the zone of the magnetic cell, which is twice as large as the crystal's primitive cell and folds its bands.", "r²SCAN can choose the wrong magnetic order, or give one to a crystal that really has none."], "caution": "Some of these results are doubtful; see the notes after them.", "values": {"formation_energy_eV_per_atom": -1.319, "energy_above_hull_meV_per_atom": 13, "cohesive_energy_eV_per_atom": 4.24, "band_gap_eV": 1.79, "gap_is_direct": false, "least_direct_gap_eV": 1.89, "density_g_per_cm3": 6.1, "volume_Å3_per_atom": 15.83, "magnetic_order": "antiferromagnetic", "kind_of_order_is_decided_in_this_method": true, "net_moment_μB_per_formula_unit": 0.0, "formation_energy_with_spin_orbit_eV_per_atom": -1.263, "band_gap_with_spin_orbit_eV": 1.77, "dimensions_of_bonding": 3, "is_polar": false, "nearest_neighbours_Å": {"As–O": 1.68, "Cu–O": 1.92, "Pb–O": 2.4}, "neighbours": {"Pb": "8 O at 2.40 to 2.91 Å [1 more O at 3.24 Å]", "Cu": "4 O at 1.92 Å [CuO₄ square, angles 85 to 95°]", "As": "4 O (1 at 1.68, 1 at 1.69 and 2 at 1.71 Å) [AsO₄ tetrahedron, angles 103 to 113°]", "O1": "1 As at 1.68 Å and 2 Pb at 2.80 Å", "O2": "1 As at 1.69 Å and 2 Pb at 2.40 and 2.50 Å", "O3": "1 As at 1.71 Å, 1 Cu at 1.92 Å (As–O–Cu 126°) and 2 Pb at 2.75 and 2.91 Å"}, "shortest_distances_of_other_pairs_Å": {"Pb–Cu": 3.93}, "lowest_mixture_of_other_formulas": [{"formula": "Pb3(AsO4)2", "space_group": "P2_1/c", "share_of_atoms": 0.571, "formation_energy_eV_per_atom": -1.453, "structure_is_from": "the Materials Project"}, {"formula": "Pb2Cu7(AsO4)6", "space_group": "P-1", "share_of_atoms": 0.429, "formation_energy_eV_per_atom": -1.171, "structure_is_from": "the Materials Project"}], "energy_above_that_mixture_meV_per_atom": 13}, "structure": {"cell": {"a": 11.833, "b": 5.276, "c": 6.885, "beta": 106.72}, "sites": [["Pb", "4i", 0.3399, 0, 0.283], ["Cu", "2a", 0, 0, 0], ["As", "4i", 0.3556, 0, 0.7956], ["O", "4i", 0.216, 0, 0.6457], ["O", "4i", 0.4496, 0, 0.6523], ["O", "8j", 0.1247, 0.2463, 0.0441]], "relaxed_in": "r²SCAN", "before_relaxation": {"source": "a calculated one, made by putting other elements into a structure from the Materials Project or the Crystallography Open Database and relaxing it with the learned potential PET-OMat", "space_group": "C2/m", "cell": {"a": 12.089, "b": 5.331, "c": 7.004, "beta": 106.81}, "sites": [["Pb", "4i", 0.3414, 0, 0.2806], ["Cu", "2a", 0, 0, 0], ["As", "4i", 0.356, 0, 0.7943], ["O", "4i", 0.216, 0, 0.6477], ["O", "4i", 0.4487, 0, 0.6488], ["O", "8j", 0.1244, 0.2443, 0.0438]]}}, "notes_on_the_results": {"notes": ["Through its 8 O, Pb shares edges with 3 Pb, 1 Cu and 3 As, and corners with 2 Pb, 2 Cu and 2 As. Through its 4 O, Cu shares edges with 2 Pb, and corners with 4 Pb and 4 As. Through its 4 O, As shares edges with 3 Pb, and corners with 2 Pb and 2 Cu.", "The strongest bonds, judged by their lengths, form layers, but the longer bonds between those add up to enough for the network to count as three-dimensional. They wouldn't if all were about 0.1 Å longer, so calling it three-dimensional says little about how firmly the layers hold.", "Without a U, the gap in r²SCAN of a compound with moments on an open d shell can be several times too narrow."]}, "run_times": {"relaxation_and_ground_state": ["The learned potential PET-MAD, first guess at the structure, which DFT may not use (13 atoms): 10 s on 4 vCPUs (AMD EPYC).", "r²SCAN single point, 7 runs: from 8 s (13 atoms, 36 k-points, light settings) to 16 s (13 atoms, 50 k-points, spin-polarised) on 4 vCPUs (Intel Xeon), summing to 88 s.", "r²SCAN single point, 4 runs (26 atoms, spin-polarised, light settings): from 10 s (18 k-points) to 14 s (25 k-points) on 16 vCPUs (Intel Xeon), summing to 47 s.", "r²SCAN relaxation, 4 runs (spin-polarised): from 16 s (13 atoms, 50 k-points, 7 steps) to 72 s (26 atoms, 120 k-points, 4 steps) on 16 vCPUs (Intel Xeon), summing to 2.5 min.", "r²SCAN single point with band energies, 3 runs (26 atoms, spin-polarised): from 14 s (18 k-points, bands at 12 k-points) to 1.8 min (120 k-points, bands at 118 k-points) on 16 vCPUs (Intel Xeon), summing to 3.3 min.", "r²SCAN+SOC single point with band energies (26 atoms, 18 k-points, bands at 12 k-points): 64 s on 16 vCPUs (Intel Xeon).", "Together these used 2.1 vCPU-hours."]}}